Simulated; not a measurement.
{"formula": "Zr2Ni21B6", "space_group": "Fm-3m", "property": "optical response and colour of a metal", "method": {"name": "r²SCAN", "program": "dft", "known_error": "In our tests on 21 metals, its reflectance near 633 nm missed the measured one by 4 percentage points in the median, but by 19 to 28 in copper, TiN and AuAl₂, and in an earlier test by 38 in VN."}, "notes": ["The spectrum is that of independent particles, without local fields or spin–orbit coupling. The free electrons' damping isn't calculated, but taken as 0.1 eV. The transitions between bands are smeared by 0.1 eV, and their lifetimes, which would smooth peaks and dips, are left out.", "A reflectance is a flat surface's at normal incidence, and the colour is that of its mirror reflection in daylight. They and ε are means over polarisations. The film is free-standing and has that mean ε, and the sunlight is AM1.5G. The sphere is far smaller than the wavelength, and a value for a range is a mean over photon energy.", "The lowest plasmon is taken as the first energy at which ε₁ rises through zero with an ε₂ under 2, or under 5 if that zero is sharp. The strongest peak of energy loss can lie far higher. Over 8 eV ε₁ often grazes zero, so the plasmon can be many eV wide, and another zero could have counted. Its energy hasn't been tested against measurement."], "structure": {"cell": {"a": 10.497}, "sites": [["Zr", "8c", 0.25, 0.25, 0.25], ["Ni", "4a", 0, 0, 0], ["Ni", "32f", 0.386, 0.386, 0.386], ["Ni", "48h", 0, 0.1695, 0.1695], ["B", "24e", 0.2686, 0, 0]], "relaxed_in": "r²SCAN", "starting_structure": "a measured one from the Crystallography Open Database"}, "values": {"unscreened_plasma_energy_of_free_electrons_eV": 3.0, "lowest_plasmon_eV": 18.09, "interband_onset_eV": null, "reflectance_percent": {"450 nm": 52, "550 nm": 55, "633 nm": 55, "650 nm": 55}, "permittivity_at_633_nm": {"ε1": -0.7, "ε2": 20}, "interband_ε2": {"0.5 eV": 86, "0.75 eV": 72, "1 eV": 44, "1.25 eV": 26, "1.5 eV": 26, "2 eV": 20, "3 eV": 13, "5 eV": 8.0}, "plasmonic_quality_−ε1/ε2_at_633_nm": 0.03, "colour_CIELAB": {"L*": 78, "a*": -1, "b*": 2, "C*": 3}, "sunlight_absorbed_by_an_opaque_piece_percent": 40, "daylight_through_a_10_nm_film_percent": 23, "absorption_of_a_small_sphere_in_water_um2_per_um3": {"400 to 700 nm": 15, "700 to 1350 nm": 5.2}, "mean_interband_ε2_from_800_to_2500_nm": 47}, "ground_state": {"method": "r²SCAN", "program": "dft", "energy_above_hull_meV_per_atom": 0, "magnetic_order": "none"}, "notes_on_the_results": {"notes": ["The mean ε₁ first rises through zero at 2.04 eV, but with an ε₂ of 20 that is too damped to count as a plasmon. The lowest zero that is sharp, or has little loss, is the plasmon at 18.09 eV.", "The mean ε₂ of the transitions between bands is already over 1 at 0.3 eV, the lowest energy that is looked at, so no onset is given. A clear window, in which it stays under 1 just above the plasmon, is looked for only where the plasmon lies under 5 eV.", "The absorption of a small sphere of it in water has no strong, clear peak between 0.5 and 5 eV, but rises to 63 μm² per μm³ by 5 eV. The sphere's plasmon needs ε₁ near −3.5 and a small ε₂."]}, "run_times": {"this_property": ["r²SCAN single point with independent-particle optics (29 atoms, 6×6×6 k-mesh, 213 empty bands): 16 min on 16 vCPUs (AMD EPYC)."]}}